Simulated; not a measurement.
{"formula": "BaSrRhO3", "space_group": "C2/m", "property": "magnetic ground state among collinear orders", "method": {"name": "r²SCAN", "program": "dft", "known_error": "On oxides and halides that come out as metals without a U in our tests, it told rightly whether a magnet has a net moment or is an antiferromagnet in 25 of 44, and gave moments to 32 of 38 that have no magnetic order. Its competing phases and elements may have used one too. Put on one zero, their energies agreed within 0.13 meV per atom in nine of ten, but about one magnetic run in fifty ended in another state."}, "notes": ["The moments are spins alone, and a site's is that within a sphere whose radius is about 0.4 of its atom's shortest bond. That holds only a third to three quarters of a 4d or 5d ion's spin.", "A label such as O1 counts that element's sites, in the structure's order.", "Without a U, r²SCAN can turn an insulating oxide or halide with moments into a metal.", "r²SCAN can give a metal moments that are too large, or that the real one lacks, and can choose the wrong order."], "caution": "Some of these results are doubtful; see the notes after them.", "values": {"magnetic_order": "ferromagnetic", "kind_of_order_is_decided_in_this_method": false, "net_moment_μB_per_formula_unit": 1.0, "magnetisation_T": 0.12, "site_moments_μB": {"Rh": 0.58, "O1": 0.25}, "spin_polarisation_at_fermi_level_percent": -78, "whole_band_gap_of_the_insulating_spin_eV": 1.31, "list_of_orders": [{"order": "spins opposed in all of the Rh–Rh pairs at 3.50 Å, all at 4.06 Å and all at 7.06 Å", "energy_meV_per_magnetic_atom": -5.8}, {"order": "spins opposed in all of the Rh–Rh pairs at 3.50 Å, all at 4.06 Å and none at 7.06 Å", "energy_meV_per_magnetic_atom": -5.8}, {"order": "spins opposed in all of the Rh–Rh pairs at 3.50 Å, none at 4.06 Å and none at 7.06 Å", "energy_meV_per_magnetic_atom": -3.5}, {"order": "spins opposed in all of the Rh–Rh pairs at 3.50 Å, none at 4.06 Å and all at 7.06 Å", "energy_meV_per_magnetic_atom": -3.5}, {"order": "parallel spins", "energy_meV_per_magnetic_atom": 0}]}, "structure": {"cell": {"a": 13.693, "b": 3.893, "c": 7.561, "beta": 105.91}, "sites": [["Ba", "4i", 0.1446, 0, 0.0747], ["Sr", "4i", 0.1501, 0, 0.5723], ["Rh", "4i", 0.5, 0, 0.2687], ["O", "4i", 0.0002, 0, 0.7287], ["O", "4i", 0.3412, 0, 0.6558], ["O", "4i", 0.3423, 0, 0.1876]], "relaxed_in": "r²SCAN", "starting_structure": "a calculated one from the Alexandria database"}, "ground_state": {"method": "r²SCAN", "program": "dft", "energy_above_hull_meV_per_atom": 29}, "notes_on_the_results": {"notes": ["By their coarse meshes of k-points, the list's energies can be several meV off.", "The polarisation is averaged over about 0.1 eV, and is negative since it favours the minority spin.", "The magnetic order is undecided, since the lowest states are too close to rank with confidence. One of them has opposed spins and no net moment, and the values are for another. The pairs that O bridges at over 140° are Rh–O–Rh at 3.89 Å (179°).", "This is the lowest state found from 13 collinear starts. The list's distances and energies, per Rh, are from rougher runs with fewer k-points, on the structure relaxed from parallel spins. With the two compared states relaxed and with the full k-points, the best other state lies 0.6 meV per Rh higher. The list leaves out further states, from −1.5 up.", "It is a half-metal, with its gap in the majority spin. The polarisation's average reaches an edge of that gap, so the polarisation isn't a half-metal's 100% in the other spin, and the crystal may only be near one.", "The ground state leaves out spin–orbit coupling, which is strong on Rh, and can change or remove the moments, and with them the order and any gap."]}}